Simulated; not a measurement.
{"formula": "Cu2CdGeTe2Se2", "space_group": "C2", "property": "point defect", "of": {"defect": "N on Te's site"}, "method": {"name": "r²SCAN+rVV10 supercell at one k-point, searched from several starting structures in PBEsol, corrected for its size, and set against HSE06's band edges", "program": "VASP 6.6.1, with our DFT code for the band edges and the permittivity, and pydefect 0.10.1 for the correction", "known_error": "Twenty-four acceptors' levels were 0.26 eV from measured ones on average, and mostly too deep; formation energies were 0.5 eV off for Schottky and Frenkel pairs, nearly all in halides, and a like calculation of neutral oxygen vacancies was 0.8 eV off."}, "notes": ["Charges from +1 to −1 were calculated, in a supercell of 48 atoms whose images lie 11.0 Å apart. There, at one mean-value k-point, away from Γ, VASP relaxed eight defect structures with PBEsol, and then, with r²SCAN+rVV10, the best at each charge that the defect held. A relaxation stops, often at its first step in the second functional, once it is predicted to gain under 4 meV more in the first or 8 meV in the second, and that gain is counted. One that runs out of steps may have up to 50 meV left. The size correction (after Kumagai and Oba) uses a static permittivity of 12.5 to 13.6 by axis, from our DFT code's perturbation theory with r²SCAN. That functional gives this crystal a direct gap of only 0.20 eV, so the permittivity is a rough one, from a coarse k-mesh that avoids the points of high symmetry.", "N₂ is taken as no richer than at 1000 K and 1 bar, and all else is at 0 K.", "Only the nearest neighbours are listed, so longer bonds may be left out.", "The remaining notes are on the crystal's structure and ground state.", "The ground state's two gaps alone don't show whether spin–orbit coupling has inverted the bands.", "r²SCAN+rVV10 puts Cu's and Ag's filled d levels too high, so such a compound's gap is typically 0.6 to 1.1 eV too narrow, and can close."], "values": {"host_band_gap_eV": 0.79, "stable_charges": [0, -1], "transition_levels": [{"charges": "0/-1", "above_valence_band_eV": 0.04, "below_conduction_band_eV": 0.75, "kind": "shallow acceptor"}], "formation_energy_with_fermi_level_at_valence_band_top_eV": {"0": 3.06, "-1": 3.09}, "formation_energy_with_fermi_level_in_mid_gap_eV": 2.7, "growth_for_these_energies": {"favours_the_defect": "most", "chemical_potentials_from_elements_at_0_K_eV": {"N": -1.03, "Te": -0.14}, "in_equilibrium_with": ["the phases into which the crystal would decompose, in its place", "elemental Ge", "N₂ gas at 1000 K and 1 bar", "solid GeTe from Alexandria"]}}, "structure": {"cell": {"a": 12.835, "b": 5.953, "c": 5.943, "beta": 116.65}, "sites": [["Cu", "4c", 0.2498, 0, 0.2764], ["Cd", "2a", 0, 0.4912, 0], ["Ge", "2b", 0, 0.0285, 0.5], ["Te", "4c", 0.1401, 0.7749, 0.8708], ["Se", "4c", 0.1336, 0.2421, 0.3976]], "relaxed_in": "r²SCAN+rVV10", "starting_structure": "a calculated one from the Open Quantum Materials Database"}, "ground_state": {"method": "r²SCAN+rVV10", "program": "our DFT code", "energy_above_hull_meV_per_atom": 21, "magnetic_order": "none"}, "notes_on_the_results": {"notes": ["Aligned by the mean electrostatic potential, HSE06's valence-band top lies 0.45 eV below r²SCAN+rVV10's, and its conduction-band bottom 0.15 eV above r²SCAN+rVV10's, whose gap is 0.19 eV with the supercell's settings. These values leave out spin–orbit coupling, which narrows the ground state's gap by 0.07 eV. Unless it is said below, a deep level stays put while those edges move, so its depth changes by that edge's shift.", "The level (0/−1) is shallow: no deeper state of its hole was found by a search that began in PBEsol, and a hydrogen-like model with a calculated band mass of 0.49 free-electron masses binds it by roughly 0.038 eV.", "At a charge of −1, it has 1 Ge at 1.86 Å, 2 Cu at 1.95 Å and 1 Cd at 2.27 Å, where Te had 2 Cu at 2.56 Å, 1 Ge at 2.61 Å and 1 Cd at 2.81 Å, and lies 0.3 Å off the site, and 2 Cu atoms have moved 0.7 to 0.8 Å towards the defect's site.", "These energies put the crystal 21 meV per atom above its competing phases of other formulas, which is within the functional's error, so it is taken as level with them, which narrows the chemical potentials' range or fixes them."]}, "run_times": {"this_property": ["Our DFT code, r²SCAN single point, 2 runs (8 atoms): 12 s (48 k-points) and 20 s (200 k-points) on 4 vCPUs (AMD EPYC).", "Our DFT code, r²SCAN single point with band energies (8 atoms, 135 k-points, bands at 179 k-points): 12 s on 16 vCPUs (Intel Xeon).", "Our DFT code, r²SCAN single point with band energies (8 atoms, 135 k-points, bands at 5 k-points): 14 s on 4 vCPUs (AMD EPYC).", "Our DFT code, HSE06 single point with band energies, 2 runs (8 atoms, 75 k-points): 2.1 min (bands at 1 k-point) and 2.5 min (bands at 5 k-points) on 16 vCPUs (AMD EPYC).", "Our DFT code, HSE06 single point (8 atoms, 75 k-points): 99 s on 16 vCPUs (AMD EPYC).", "Our DFT code, r²SCAN single point with band energies (8 atoms, 5×5×5 k-mesh, bands at 4 k-points): 20 s on 4 vCPUs (AMD EPYC).", "Our DFT code, r²SCAN DFPT permittivity and Born charges with their ground state (8 atoms, 42 k-points): 3.2 min on 16 vCPUs (AMD EPYC).", "Our DFT code, r²SCAN DFPT Γ-point phonons with their ground state (8 atoms, 42 k-points): 15 min on 16 vCPUs (AMD EPYC).", "pydefect, finite-size charge corrections, 7 runs: 2 to 3 s each on 4 vCPUs (AMD EPYC), summing to 16 s.", "Its runs, timed or not, include those on the perfect crystal, and any on an element, but not those behind its hull of competing phases."]}}